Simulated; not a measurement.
{"formula": "PbNb2O6", "space_group": "R3", "property": "Bader charges", "method": {"name": "r²SCAN, with Bader's analysis of the density", "program": "our DFT code", "known_error": "In our tests on over 100 crystals, our DFT code's and VASP's mean charges of an element differed by 0.01 e in the median, and by about 0.3 e at most, in perchlorates, where our DFT code's match a calculation with all the electrons."}, "notes": ["Sites are numbered by element in the order of the structure's list, and are given only where an element's atoms differ by 0.05 e or more.", "A Bader charge is not an oxidation state: in a salt it's usually smaller, and in an alloy it also counts how the atoms share the space.", "Our own script averages the atoms' charges, and gives any maximum of the density on a bond between two like atoms of a non-metal or metalloid to those atoms.", "The values leave out spin–orbit coupling.", "The remaining notes are on the crystal's structure and ground state.", "The crystal's structure is within 0.1 Å of space group R-3.", "In a wide-gap oxide of Ti, V, Nb, Ta, Mo or W, the gap in r²SCAN is typically 0 to 15% below the measured edge of absorption, by our tests."], "structure": {"cell": {"a": 10.515, "c": 11.62}, "sites": [["Pb", "3a", 0, 0, 0], ["Pb", "3a", 0, 0, 0.3177], ["Pb", "3a", 0, 0, 0.6392], ["Nb", "9b", 0.0043, 0.6526, 0.838], ["Nb", "9b", 0.0186, 0.3377, 0.1352], ["O", "9b", 0.0017, 0.2806, 0.3173], ["O", "9b", 0.0283, 0.5143, 0.4545], ["O", "9b", 0.0546, 0.669, 0.9892], ["O", "9b", 0.0951, 0.1908, 0.1304], ["O", "9b", 0.1808, 0.362, 0.5184], ["O", "9b", 0.1917, 0.0962, 0.5099]], "relaxed_in": "r²SCAN", "starting_structure": "a calculated one from the Materials Project"}, "values": {"mean_charges_e": {"Pb": 1.47, "Nb": 2.87, "O": -1.2}, "charges_of_unlike_sites_e": {"Pb1": 1.44, "Pb2": 1.54, "Pb3": 1.44, "O1": -1.15, "O2": -1.19, "O3": -1.15, "O4": -1.27, "O5": -1.19, "O6": -1.26}, "mean_basin_volumes_Å3": {"Pb": 23.6, "Nb": 9.1, "O": 13.6}}, "ground_state": {"method": "r²SCAN", "program": "our DFT code", "energy_above_hull_meV_per_atom": 0, "magnetic_order": "none"}, "run_times": {"this_property": ["Our DFT code, r²SCAN single point with Bader charges (27 atoms, 5×5×5 k-mesh): 19 s on 16 vCPUs (AMD EPYC)."]}}